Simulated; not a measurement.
{"formula": "Nb2Mn3Co", "space_group": "P6_3/mmc", "property": "relaxed structure and formation energy", "method": {"name": "r²SCAN", "program": "dft", "known_error": "On magnetic metals in our tests, it missed measured formation enthalpies by 0.08 eV per atom and volumes by 2% on average. Its competing phases and elements may have used any of our builds. Put on one zero, their energies agreed within 0.13 meV per atom in nine of ten, but about one magnetic run in fifty ended in another state."}, "notes": ["A learned potential took the relaxation's first steps, and DFT finished it. No distortion of lower symmetry was looked for, except any that an order of spins or orbitals brings, so the crystal may be unstable against one.", "The hull is built from a list of measured and predicted phases of these elements, in the same method. Most of those were relaxed by a learned potential and then loosely by DFT, which in a few left the potential's cell as it was.", "In our tests the cohesive energies of 22 transition metals missed by 0.4 eV per atom on average, and a compound carries its elements' errors in proportion.", "The states at the Fermi level are averaged over about 0.1 eV.", "The formation energy is relative to bcc Nb, antiferromagnetic δ-Mn (lower in r²SCAN than its usual form) and ferromagnetic fcc Co (lower in r²SCAN than its usual form).", "Our list of phases has no other structure of this formula, so none was compared.", "r²SCAN puts the magnetic metals Cr, Fe and Co too low in energy beside many of their compounds, so one that has been made can seem unstable, most of all where that element is among its competing phases. In our tests, the formation energies of CoSb, Co₂P, Zr₂Co, HfCo₂, FeGe, FeSi and Cr₃Si lay about 0.1 to 0.2 eV per atom above measured ones, but those of Pt's alloys with Cr or Fe (CrPt₃, FePt, FePt₃ and Fe₃Pt) lay about as far below.", "r²SCAN can give a metal moments that are too large, or that the real one lacks, and can choose the wrong order."], "caution": "Some of these results are doubtful; see the notes after them.", "values": {"formation_energy_eV_per_atom": -0.083, "energy_above_hull_meV_per_atom": 40, "cohesive_energy_eV_per_atom": 4.63, "band_gap_eV": 0.0, "states_at_fermi_level_per_eV_per_atom": 0.79, "unenhanced_sommerfeld_coefficient_mJ_per_K2_per_mol_of_atoms": 1.87, "density_g_per_cm3": 8.1, "volume_Å3_per_atom": 14.0, "magnetic_order": "antiferromagnetic", "kind_of_order_is_decided_in_this_method": true, "net_moment_μB_per_formula_unit": 0.0, "dimensions_of_bonding": 3, "is_polar": false, "nearest_neighbours_Å": {"Mn–Mn": 2.44, "Mn–Co": 2.45, "Nb–Mn": 2.86}, "neighbours": {"Nb": "9 Mn (3 at 2.86 and 6 at 2.87 Å), 4 Nb (1 at 2.90 and 3 at 3.05 Å) and 3 Co at 2.91 Å", "Mn": "4 Mn (2 at 2.44 and 2 at 2.52 Å), 2 Co at 2.45 Å and 6 Nb (2 at 2.86 and 4 at 2.87 Å) [icosahedron]", "Co": "6 Mn at 2.45 Å and 6 Nb at 2.91 Å [icosahedron]"}, "shortest_distances_of_other_pairs_Å": {"Co–Co": 3.94}, "lowest_mixture_of_other_formulas": [{"formula": "Mn2Co", "space_group": "I4/mmm", "share_of_atoms": 0.5, "formation_energy_eV_per_atom": -0.227, "structure_is_from": "our own calculations"}, {"formula": "NbMn2", "space_group": "Ama2", "share_of_atoms": 0.25, "formation_energy_eV_per_atom": -0.037}, {"formula": "Nb", "share_of_atoms": 0.25}], "energy_above_that_mixture_meV_per_atom": 40}, "structure": {"cell": {"a": 4.965, "c": 7.871}, "sites": [["Nb", "4f", "1/3", "2/3", 0.0659], ["Mn", "6h", 0.8306, 0.6612, 0.25], ["Co", "2a", 0, 0, 0]], "relaxed_in": "r²SCAN", "before_relaxation": {"source": "a calculated one from the Alexandria database", "space_group": "P6_3/mmc", "cell": {"a": 4.738, "c": 8.065}, "sites": [["Nb", "4f", "1/3", "2/3", 0.0674], ["Mn", "6h", 0.8288, 0.6576, 0.25], ["Co", "2a", 0, 0, 0]]}}, "notes_on_the_results": {"notes": ["The relaxed crystal is itself among the listed phases, one from Alexandria.", "In its magnetic order, a distortion strains the crystal by up to 1.3% and shifts atoms by up to 0.05 Å, which is averaged out in the structure that is given."]}, "run_times": {"relaxation_and_ground_state": ["The learned potential PET-OMat, first guess at the structure, which DFT may not use (12 atoms): 8 s on 4 vCPUs (AMD EPYC).", "r²SCAN single point, 9 runs (12 atoms, spin-polarised): from 11 s (75 k-points) to 4.8 min (320 k-points, light settings) on 4 vCPUs, summing to 19 min.", "r²SCAN single point, 5 runs (spin-polarised, light settings): from 56 s to 4.5 min (both of those: 12 atoms, 320 k-points) on 16 vCPUs, summing to 13 min.", "r²SCAN single point (12 atoms, 320 k-points, spin-polarised, light settings): 42 s on one H100 GPU.", "r²SCAN relaxation, 2 runs (12 atoms, 320 k-points, spin-polarised): 12 s (2 steps) and 13 s (7 steps) on 16 vCPUs (AMD EPYC).", "r²SCAN relaxation, 6 runs: from 11 s (12 atoms, 320 k-points, 2 steps) to 2.6 min (24 atoms, 128 k-points, spin-polarised, 6 steps) on 4 vCPUs, summing to 7.2 min.", "r²SCAN single point, 12 runs: from 9 s (12 atoms, 320 k-points, light settings) to 2.0 min (24 atoms, 280 k-points, spin-polarised) on 4 vCPUs, summing to 11 min.", "r²SCAN single point, 10 runs (spin-polarised): from 13 s (24 atoms, 160 k-points, light settings) to 62 s (12 atoms, 320 k-points, light settings) on 16 vCPUs, summing to 4.7 min.", "r²SCAN single point, with its SCF unconverged, 2 runs (12 atoms, 320 k-points, spin-polarised, light settings): 5.1 to 12 min each on 4 vCPUs.", "r²SCAN single point with band energies (24 atoms, 280 k-points, bands at 150 k-points, spin-polarised): 64 s on 16 vCPUs (AMD EPYC).", "Together these used 8.7 vCPU-hours and 42 s of an H100."]}}